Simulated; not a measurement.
{"formula": "CuZn(SO4)2", "space_group": "P2_1/c", "property": "orbital make-up of the electronic states", "method": {"name": "r²SCAN+U (U = 3 eV on Cu), with Löwdin's projections of the states", "program": "our DFT code", "known_error": "In our tests on eleven compounds of Cr to Ni, VASP's U, which acts on other orbitals than our DFT code's, gave the d states 1 to 9 points more of the valence edge, in one made the lowest empty state another band's, and moved the d states' centre up by up to 0.4 eV and the anion's p down by up to 0.6 in the five where those were compared, while another choice of orbitals often changes a share by 10 to 60% of itself."}, "notes": ["Our DFT code projects the states on free atoms' orbitals, made orthogonal by Löwdin's method, and our own script averages over energy, so counts and shares are approximate.", "A shell's centre is the mean energy of the middle 80% of its filled states, over all its element's atoms, and its marks are the means around their 10% and 90% points. Its count includes its share of the bonds, so a formally empty shell has one too.", "What a shell has below the lowest energy that is counted, as in the 2s bands of N, O and F, is left out, so its count can be short.", "In our tests against measurement (in arXiv:1505.05245 and arXiv:2007.11150), r²SCAN put the d states of Zn and Cd 1.6 to 3.2 eV too high.", "Energies are from the valence-band top, and states are counted down to −12 eV, or −17 for Zn 3d. A shell may have gaps between its marks, so its centre is a mean and needn't be a level. Weight in a distant band can pull a mark far out, and the centre too.", "The U lowers the filled states of the shell that it acts on and raises the empty ones, so these figures depend on its size.", "The shares of the highest filled and the lowest empty state are means over any states that are degenerate with them. Those within 0.3 eV can differ, since a flatter band nearby can outweigh that state.", "The rest of the states lies in shells that aren't named, such as most elements' outer s, or in no orbital, as between the atoms. Most metals' empty p shells aren't projected on, so their neighbours' counts and shares take in part of that weight.", "The remaining notes are on the crystal's structure and ground state.", "In our tests on ten oxides and oxychlorides of divalent Cu, the gap in r²SCAN with a U missed measured ones by 0.4 eV on average, and was from 1.0 too narrow to 0.4 too wide.", "r²SCAN+U can choose the wrong magnetic order, or give one to a crystal that really has none."], "caution": "The crystal's structure or ground state is in some doubt; see the notes after the results.", "structure": {"cell": {"a": 4.83, "b": 8.475, "c": 7.956, "beta": 122.32}, "sites": [["Cu", "2a", 0, 0, 0], ["Zn", "2d", 0.5, 0, 0.5], ["S", "4e", 0.1894, 0.1822, 0.7275], ["O", "4e", 0.1226, 0.6357, 0.9492], ["O", "4e", 0.1855, 0.1392, 0.2407], ["O", "4e", 0.2373, 0.1223, 0.915], ["O", "4e", 0.4684, 0.1319, 0.7144]], "relaxed_in": "r²SCAN+U (U = 3 eV on Cu)", "starting_structure": "a guess, made by putting other elements into another crystal's structure, and relaxing or resizing it with learned potentials"}, "values": {"filled_shells": {"Cu 3d": {"electrons_per_atom": 9.2, "centre_eV": -3.38, "lower_mark_eV": -5.6, "upper_mark_eV": -1.7}, "Zn 3d": {"electrons_per_atom": 10.0, "centre_eV": -3.97, "lower_mark_eV": -5.4, "upper_mark_eV": -2.1}, "S 3p": {"electrons_per_atom": 1.2, "centre_eV": -6.48, "lower_mark_eV": -7.7, "upper_mark_eV": -3.2}, "O 2p": {"electrons_per_atom": 5.0, "centre_eV": -3.3, "lower_mark_eV": -7.6, "upper_mark_eV": -0.6}}, "shares_within_0.3_eV_of_the_valence_band_top_percent": {"O 2p": 86, "Cu 3d": 7, "Zn 3d": 5, "the rest": 1}, "shares_within_0.3_eV_of_the_conduction_band_bottom_percent": {"Cu 3d": 71, "O 2p": 22, "S 3p": 1, "the rest": 6}, "shares_of_the_highest_filled_state_percent": {"O 2p": 86, "Zn 3d": 6, "Cu 3d": 6, "the rest": 1}, "shares_of_the_lowest_empty_state_percent": {"Cu 3d": 72, "O 2p": 19, "S 3p": 1, "the rest": 7}}, "ground_state": {"method": "r²SCAN+U", "program": "our DFT code", "energy_above_hull_meV_per_atom": 0, "magnetic_order": "antiferromagnetic"}, "notes_on_the_results": {"notes": ["The remaining notes are on the crystal's structure and ground state.", "The electrons with a U may settle in several states, and this is the lowest that a search found in this cell."]}, "run_times": {"this_property": ["Our DFT code, r²SCAN+U single point with density of states (24 atoms, 60 k-points, 756-point k-mesh for the density of states, spin-polarised): 3.1 min on 16 vCPUs (AMD EPYC)."]}}